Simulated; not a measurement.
{"formula": "Au5SnSi", "space_group": "P4/mmm", "property": "plasma frequency and Fermi velocity", "method": {"name": "r²SCAN", "program": "The DFT code and BoltzTraP2 26.3.1", "known_error": "In our tests on 28 metals, its plasma frequencies missed the measured ones by 13% in the median and were mostly too high, most of all in the magnets Fe and FeSn, at 1.7 and 2.6 times the measured."}, "notes": ["BoltzTraP2 interpolated the bands from 160 irreducible k-points. The sums over the Fermi surface are at 300 K, without spin–orbit coupling. The plasma frequency is Drude's, unscreened. All electrons are taken to have one mean free path λ, which isn't calculated. Correlations that make electrons heavier are left out."], "structure": {"cell": {"a": 4.296, "c": 7.026}, "sites": [["Au", "1a", 0, 0, 0], ["Au", "4i", 0, 0.5, 0.2969], ["Sn", "1c", 0.5, 0.5, 0], ["Si", "1b", 0, 0, 0.5]], "relaxed_in": "r²SCAN", "starting_structure": "a calculated one from the Alexandria database"}, "values": {"plasma_frequency_eV": 6.35, "rms_fermi_velocity_1e5_m_per_s": 9.35, "resistivity_times_mean_free_path_1e-16_ohm_m2": 12.0, "lowest_plasma_frequency_eV": 5.35, "highest_plasma_frequency_eV": 6.79, "resistivity_times_mean_free_path_along_best_axis_1e-16_ohm_m2": 10.5, "resistivity_times_mean_free_path_along_worst_axis_1e-16_ohm_m2": 16.4}, "ground_state": {"method": "r²SCAN", "program": "dft", "energy_above_hull_meV_per_atom": 71, "magnetic_order": "none"}, "notes_on_the_results": {"notes": ["The plasma frequency is 6.79 eV in the ab plane and 5.35 along c, with a root mean square of 6.35. On their own k-mesh, these sums have 0.33 states per eV and atom at the Fermi level.", "The resistivity times λ is 10.5 × 10⁻¹⁶ Ω m² in the ab plane and 16.4 along c, with a harmonic mean of 12.0."]}, "run_times": {"this_property": ["r²SCAN single point with band energies, 2 runs (7 atoms, 384 k-points): 13 s (bands at 72 k-points) and 14 s (bands at 160 k-points) on 4 vCPUs (AMD EPYC).", "r²SCAN single point with band energies (7 atoms, 384 k-points, bands at 320 k-points): 9 s on 16 vCPUs (AMD EPYC).", "BoltzTraP2, band interpolation and Boltzmann transport, 2 runs (7 atoms, 5 bands): 12 s (72 irreducible k-points) and 14 s (160 irreducible k-points) on 4 vCPUs (AMD EPYC).", "Together these used 5.9 vCPU-minutes."]}}